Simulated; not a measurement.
{"formula": "Y2Ni2Pt5Ga", "space_group": "P4/mbm", "property": "plasma frequency and Fermi velocity", "method": {"name": "r²SCAN", "program": "The DFT code and BoltzTraP2 26.3.1", "known_error": "In our tests on 28 metals, its plasma frequencies missed the measured ones by 13% in the median and were mostly too high, most of all in the magnets Fe and FeSn, at 1.7 and 2.6 times the measured."}, "notes": ["BoltzTraP2 interpolated the bands from 1088 irreducible k-points. The sums over the Fermi surface are at 300 K, without spin–orbit coupling. The plasma frequency is Drude's, unscreened. All electrons are taken to have one mean free path λ, which isn't calculated. Correlations that make electrons heavier are left out.", "These are the figures of the magnetic order that is given, and can change much with that order."], "caution": "The crystal's structure or ground state is in some doubt; see the notes after the results.", "structure": {"cell": {"a": 9.182, "c": 3.869}, "sites": [["Y", "4g", 0.1741, 0.6741, 0], ["Ni", "4g", 0.3759, 0.8759, 0], ["Pt", "2c", 0, 0.5, 0.5], ["Pt", "8j", 0.0686, 0.2054, 0.5], ["Ga", "2a", 0, 0, 0]], "relaxed_in": "r²SCAN", "starting_structure": "a calculated one from the Alexandria database"}, "values": {"plasma_frequency_eV": 2.84, "rms_fermi_velocity_1e5_m_per_s": 2.94, "resistivity_times_mean_free_path_1e-16_ohm_m2": 20.1, "lowest_plasma_frequency_eV": 2.7, "highest_plasma_frequency_eV": 3.09, "resistivity_times_mean_free_path_along_best_axis_1e-16_ohm_m2": 17.3, "resistivity_times_mean_free_path_along_worst_axis_1e-16_ohm_m2": 21.8, "spin_polarisation_of_current_percent": 1}, "ground_state": {"method": "r²SCAN", "program": "dft", "energy_above_hull_meV_per_atom": 30, "magnetic_order": "ferromagnetic"}, "notes_on_the_results": {"notes": ["The plasma frequency is 2.70 eV in the ab plane and 3.09 along c, with a root mean square of 2.84.", "The resistivity times λ is 21.8 × 10⁻¹⁶ Ω m² in the ab plane and 17.3 along c, with a harmonic mean of 20.1.", "The mean plasma frequency is 2.02 eV for the majority spin and 1.99 eV for the minority spin, which add in squares. In these sums the two spins have 0.23 and 0.36 states per eV and atom, with root-mean-square velocities of 3.35 and 2.64 × 10⁵ m/s. With one relaxation time, the current's spin polarisation is 1%, in favour of the majority spin.", "The remaining notes are on the crystal's structure and ground state.", "DFT often gives a metal weak moments that the real one lacks, so this one's may not be real."]}, "run_times": {"this_property": ["r²SCAN single point with band energies, 17 runs (20 atoms, 256 k-points, spin-polarised): from 34 s (bands at 36 k-points) to 3.5 min (bands at 272 k-points) on 16 vCPUs (Intel Xeon), summing to 36 min.", "BoltzTraP2, band interpolation and Boltzmann transport, 5 runs (20 atoms): from 5 s (24 bands, 36 irreducible k-points) to 20 s (25 bands, 1,088 irreducible k-points) on 4 vCPUs (AMD EPYC), summing to 44 s.", "Together these used 9.6 vCPU-hours."]}}